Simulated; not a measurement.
{"formula": "Li2Mg2RhPdZn2", "space_group": "P-4m2", "property": "optical response and colour of a metal", "method": {"name": "r²SCAN", "program": "dft", "known_error": "In our tests on 21 metals, its reflectance near 633 nm missed the measured one by 4 percentage points in the median, but by 19 to 28 in copper, TiN and AuAl₂, and in an earlier test by 38 in VN."}, "notes": ["The spectrum is that of independent particles, without local fields or spin–orbit coupling. The free electrons' damping isn't calculated, but taken as 0.1 eV. The transitions between bands are smeared by 0.1 eV, and their lifetimes, which would smooth peaks and dips, are left out.", "A reflectance is a flat surface's at normal incidence, and the colour is that of its mirror reflection in daylight. They and ε are means over polarisations. The film is free-standing and has that mean ε, and the sunlight is AM1.5G. The sphere is far smaller than the wavelength, and a value for a range is a mean over photon energy.", "The lowest plasmon is taken as the first energy at which ε₁ rises through zero with an ε₂ under 2, or under 5 if that zero is sharp. The strongest peak of energy loss can lie far higher. Over 8 eV ε₁ often grazes zero, so the plasmon can be many eV wide, and another zero could have counted. Its energy hasn't been tested against measurement."], "values": {"unscreened_plasma_energy_of_free_electrons_eV": 6.56, "least_unscreened_plasma_energy_over_polarisations_eV": 6.33, "polarisation_of_plasmon_and_onset": "none, as they are those of the mean ε", "lowest_plasmon_eV": 12.9, "interband_onset_eV": null, "reflectance_percent": {"450 nm": 59, "550 nm": 65, "633 nm": 74, "650 nm": 75}, "permittivity_at_633_nm": {"ε1": -12, "ε2": 9.3}, "interband_ε2": {"0.5 eV": 68, "0.75 eV": 31, "1 eV": 27, "1.25 eV": 21, "1.5 eV": 13, "2 eV": 8.4, "3 eV": 6.7, "5 eV": 3.6}, "plasmonic_quality_−ε1/ε2_at_633_nm": 1.3, "colour_CIELAB": {"L*": 85, "a*": 3, "b*": 7, "C*": 7}, "sunlight_absorbed_by_an_opaque_piece_percent": 25, "daylight_through_a_10_nm_film_percent": 39, "width_of_hyperbolic_range_eV": 0.0, "absorption_of_a_small_sphere_in_water_um2_per_um3": {"400 to 700 nm": 27, "700 to 1350 nm": 3.1}, "mean_interband_ε2_from_800_to_2500_nm": 28}, "structure": {"cell": {"a": 4.343, "c": 6.232}, "sites": [["Li", "1a", 0, 0, 0], ["Li", "1c", 0.5, 0.5, 0.5], ["Mg", "2g", 0, 0.5, 0.2466], ["Rh", "1b", 0.5, 0.5, 0], ["Pd", "1d", 0, 0, 0.5], ["Zn", "2g", 0, 0.5, 0.7598]], "relaxed_in": "r²SCAN", "starting_structure": "a calculated one from the Open Quantum Materials Database"}, "ground_state": {"method": "r²SCAN", "program": "dft", "energy_above_hull_meV_per_atom": 6, "magnetic_order": "none"}, "notes_on_the_results": {"notes": ["The free electrons' plasma energy is 6.56 eV (6.7 across c and 6.3 along c). The mean ε₁ first rises through zero at 6.42 eV, but with an ε₂ of 2.5 that is too damped to count as a plasmon. With such a loss a zero counts only if its width is under a fifth of its energy, and this one's width is 2.41 eV. The lowest zero that is sharp, or has little loss, is the plasmon at 12.90 eV.", "Up to 8 eV, the mean ε₂ of the transitions between bands has a local peak of 6.7 at 4.4 eV. It is already over 1 at 0.3 eV, the lowest energy that is looked at, so no onset is given. A clear window, in which it stays under 1 just above the plasmon, is looked for only where the plasmon lies under 5 eV.", "At 633 nm, depending on the polarisation, it reflects 76% across c and 70% along c, a contrast of 7 points by the unrounded values.", "Between 0.5 and 5 eV, a small sphere of it in water absorbs with its most prominent peak at 3.79 eV, where its cross-section for each volume is 88 μm² per μm³ and ε is −2.4 + 4.3i for the polarisation that absorbs most. By 5 eV that cross-section has risen further, to 115. The sphere's plasmon needs ε₁ near −3.5 and a small ε₂.", "From 7.70 eV to 8 eV, the highest that is looked at, ε₁ is negative for one polarisation and positive for another, and that is the widest of several such stretches. But to count as hyperbolic it has to be larger in size than ε₂ in both, and no such range is 0.05 eV wide. Within that stretch it comes nearest at 7.89 eV, where ε is −0.06 + 3.1i across c and 0.06 + 3.1i along c."]}, "run_times": {"this_property": ["r²SCAN single point with independent-particle optics (8 atoms, 490 k-points, 245-point k-mesh for the optics, 93 bands, k·p interpolation between the k-points): 69 s on 4 vCPUs (Intel Xeon)."]}}